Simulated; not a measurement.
{"formula": "CdZnSe2", "space_group": "Cm", "property": "spin–orbit splittings at the band edges", "method": {"name": "r²SCAN with spin–orbit coupling", "program": "dft", "known_error": "In our tests on 11 semiconductors with no atom heavier than tellurium, r²SCAN's split-off energies were typically 5% under the measured ones (in Carrier and Wei, arXiv:cond-mat/0403409), while its gaps are usually too narrow, and its spin splittings have had only one test against measurement (Sakano et al., arXiv:1205.3005)."}, "notes": ["The bands, and so the gap, were made self-consistent with spin–orbit coupling, with no atom moved.", "The remaining notes are on the crystal's structure and ground state.", "The gap in r²SCAN+rVV10 is typically 20 to 30% too narrow, by our tests."], "structure": {"cell": {"a": 13.726, "b": 4.123, "c": 7.23, "beta": 99.62}, "sites": [["Cd", "2a", 0, 0, 0], ["Cd", "2a", 0.2438, 0, 0.7335], ["Zn", "2a", 0.4926, 0, 0.484], ["Zn", "2a", 0.7485, 0, 0.2447], ["Se", "2a", 0.1949, 0, 0.0709], ["Se", "2a", 0.4381, 0, 0.7878], ["Se", "2a", 0.6731, 0, 0.5285], ["Se", "2a", 0.9295, 0, 0.3179]], "relaxed_in": "r²SCAN+rVV10", "starting_structure": "a calculated one from the Alexandria database"}, "values": {"r²SCAN_gap_without_the_coupling_eV": 1.36, "r²SCAN_gap_with_the_coupling_eV": 1.26, "valence_top_at": "Γ", "conduction_bottom_at": "Γ", "valence_split_off_energy_eV": 0.36, "valence_spin_splitting_meV": 0, "valence_spin_splitting_coefficient_α_eV_Å": 0.05, "conduction_spin_splitting_meV": 0, "conduction_spin_splitting_coefficient_α_eV_Å": "under 0.05"}, "measured": ["Measured on ZnCdSe2 (alloy, F-43m): band gap 2.1 eV (experimental value quoted from Adachi's 2009 compilation)."], "ground_state": {"method": "r²SCAN+rVV10", "program": "dft", "energy_above_hull_meV_per_atom": 10, "magnetic_order": "none"}, "notes_on_the_results": {"notes": ["Without the coupling, the valence edge at Γ has three levels within 98 meV. With it, the second pair of levels there lies 58 meV lower than the first, and the third 396 meV lower. That fits one threefold level which the crystal field has split, with a split-off energy of 360 meV, though the levels' orbitals weren't examined.", "Without the coupling, the conduction edge isn't a threefold level that lies clear of the other bands, so it gets no split-off energy.", "Spins at the valence edge: the band's two branches lie within 1 meV of each other. Near Γ they part by 2αk, with a linear coefficient α of 0.05 eV Å roughly across [2 0 3] and next to nothing along it. The spins mix Rashba's pattern with Dresselhaus's. Their component along any one axis makes up at most 87% of their squared length, with each direction of k weighted by its splitting squared. By the same measure, Rashba's pattern makes up 46%. But the spin–orbit field that splits the branches keeps less to one axis than the spins do, since they follow it more fully along some axes than along others. The field's share, which is the largest α² over the sum of α² along α's three principal axes, is 69%, and counts as the overall share.", "Spins at the conduction edge: the band's two branches lie within 1 meV of each other. Near Γ they have no splitting that is linear in k, or one with a coefficient under 0.05 eV Å.", "The remaining notes are on the crystal's structure and ground state.", "Another structure of this formula, one built by analogy in space group I-42d, lies 5 meV per atom below the crystal."]}, "run_times": {"this_property": ["r²SCAN single point, 2 runs (8 atoms): 9 s (48 k-points) and 24 s (200 k-points) on 4 vCPUs (AMD EPYC).", "r²SCAN single point with band energies, 2 runs (8 atoms, 48 k-points): 8 s (bands at 5 k-points) and 26 s (bands at 108 k-points) on 4 vCPUs (AMD EPYC).", "r²SCAN+SOC single point with band energies (8 atoms, 48 k-points, with a search for the band edges over many further k-points): 89 s on 16 vCPUs (Intel Xeon).", "Together these used 28 vCPU-minutes."]}}